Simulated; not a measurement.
{"title": "Further dissociation, on bare Al(111): first SiH₄ dissociates at its bond to H; and in this step the fragment gives H to the face", "sort": "further dissociation", "process": "Steps of this sort occur in chemical vapour and atomic layer deposition. These molecules and this surface are one of many combinations that were calculated for comparison, and need not be a working process.", "equation": "SiH₃* → SiH₂* + H*", "notation": "A star marks what is bound to the surface.", "surface": "bare Al(111), carrying the product of SiH₄ → SiH₃* + H*. Its Si atom is bonded to one Al of the face's own", "molecules": ["SiH₄, silane"], "series": [{"series": "on several surfaces: first SiH₄ dissociates at its bond to H; and in this step the fragment gives H to the face", "what_changes": "the surface", "here": "bare Al(111)"}, {"series": "on bare Al(111): SiH₄ loses one H after another, the first as it arrives from the gas", "what_changes": "the number of ligands already lost", "here": 1}], "method": {"slab": "The slab was cut from the bulk crystal, with 4 atomic layers. The lowest 2 are held at the bulk's places. The cell has r²SCAN+rVV10's own lattice constants. For this record DFT relaxed all but the 32 held atoms of the slab's 69 (Al₆₄SiH₄), in a periodic cell of 11.28 by 11.28 Å at 120° (1.10 nm²) that is 22.5 Å high.", "dft": "Plane-wave PAW DFT in our DFT code, with a cutoff of 510 eV (around which the plane waves fade out), a 3×3 mesh of k-points centred on Γ, Gaussian smearing of 0.2 eV and a dipole correction. Structures were converged on r²SCAN+rVV10's own forces, to 0.03 eV/Å unless a doubt says otherwise, by our optimiser, in which a learned potential only chooses the next point. Each energy is then a single point with a search for lower electronic states, magnetic ones included. The values in rev-vdW-DF2 and RPBE are such single points on r²SCAN+rVV10's structures, and not those methods' own minima or saddles. RPBE has no dispersion term, so can put a state that dispersion binds, as it does a large adsorbed molecule, far too high.", "search": "Paths were searched with the potential PET-MAD (PET-MAD-S 1.6, learned from r²SCAN without spin), with D3(BJ) added. From 9 choices of reacting atoms it relaxed 200 poses with the bonds half made, tried to climb from 14 of them to saddles, and drove the bonds from 20 other starts, and found 24 paths, repeats included. The choices were of these sorts: towards an Al atom bonded to several Al and one Si; towards an Al atom bonded to several Al; towards an Al atom bonded to nine Al. A second learned potential made 136 further searches for saddles. 5 of the lowest paths were then tried in DFT. The record gives one that runs downhill from the gas if there is one, and otherwise the lowest, preferring those without side reactions. Each saddle has a negative curvature in DFT, and was followed down on both sides. A lower path, or another reaction altogether, may exist.", "zero_point_terms": "They are harmonic, from the vibrations of 7 atoms at and around the reacting bonds, with all the others held. Each is for r²SCAN+rVV10's own states, and needn't suit a method whose value is between others.", "warnings": "The optimiser's points go through the program's interface for dynamics, which can warn of a trajectory's energy whenever the search jumps to an unrelated structure. A real change of electronic state at a given structure shows against its single point, and is then listed as a doubt."}, "known_errors": ["This sort of step hasn't been checked against measurements. Where 17 of our saddles' energies from the gas were set against experiments, mostly for small molecules on silicon and metals, r²SCAN+rVV10 was off by 0.38 eV on average (70% of their mean size), and too low in 16. On the same structures the error was 0.30 eV (55%) in rev-vdW-DF2, 0.28 eV (51%) in RPBE.", "In 97 random steps of this kind, searched with one potential, a second search with twice the tries found a path more than 0.1 eV lower, or one with no barrier, in 16, where barriers averaged 0.9 eV. Three slower ones hadn't ended, and neither search can find a mechanism that wasn't among its routes.", "On our structures, mostly of non-metals, VASP's single points repeated 133 of r²SCAN+rVV10's barriers to 0.008 eV on average (1% of their mean size), and 159 reaction energies to 0.012 eV (1%). A finer k-mesh moved such values by under 0.01 eV on average (under 1%), and by 0.17 eV at most.", "Energies are electronic ones, extrapolated to no smearing, with no zero-point, thermal or entropy terms and no spin–orbit coupling. They hold for this slab and coverage, and the slab's size wasn't varied for this case."], "doubts": ["Some of these results are doubtful; see the notes after them."], "reacting_bonds": {"site_and_mechanism": "towards an Al atom bonded to several Al and one Si", "bonds_to_break": ["Si65–H69"], "pairs_that_the_search_drew_together": ["H69–Al64"]}, "outcome": "One saddle was found on the path.", "values": [{"quantity": "barrier", "definition": "The energy of the saddle less that of the surface before the step. The path itself starts 0.05 eV above the latter, and no barrier between those two was calculated.", "eV": null, "withheld_because": ["The path's saddle only joins two like structures, in which like atoms have changed places, so it isn't this step's."]}, {"quantity": "reverse barrier, with further reactions", "definition": "The energy of the saddle less that of the path's end. It isn't that of the equation as written, since other bonds have changed too (in the path's end, Si65–H67 formed).", "eV": null, "withheld_because": ["The path's saddle only joins two like structures, in which like atoms have changed places, so it isn't this step's."]}, {"quantity": "reaction energy, with further reactions", "definition": "The energy of the path's end less that of the surface before the step. It's negative where the step releases energy. The product is the minimum in which this path ends, and may not be the lowest. It isn't that of the equation as written, since other bonds have changed too (in the path's end, Si65–H67 formed).", "eV": {"r²SCAN+rVV10": 0.05, "rev-vdW-DF2": 0.05, "RPBE": 0.08}, "agreement": "The slab's 2 methods with dispersion agree on the sign, and span 0.00 eV. RPBE, without dispersion, has the same sign as r²SCAN+rVV10.", "zero_point_term_to_add_eV": {"r²SCAN+rVV10": 0.01}}, {"quantity": "reaction energy to the lowest product found", "definition": "The same equation's energy, to the lowest product of a separate search over sites and conformers, which a learned potential proposed and DFT relaxed. No path to that product was calculated. This case's series take this value. Its route or site, before it relaxed: towards an Al atom bonded to several Al and one Si. In it Si65 is bonded to H66, H68, Al59 and Al64; H69 is bonded to Al49, Al61 and Al64.", "eV": {"r²SCAN+rVV10": 0.48, "rev-vdW-DF2": 0.49, "RPBE": 0.6}, "agreement": "The slab's 2 methods with dispersion agree on the sign, and span 0.01 eV, or 2% of r²SCAN+rVV10's value. RPBE, without dispersion, has the same sign as r²SCAN+rVV10."}], "notes": ["No rate is given, since the barrier or the vibrations that were calculated don't support one."], "states": {"about": "All of these are r²SCAN+rVV10's, unless a key names another method. An atom's number is its place in the cell, and a bonded neighbour is any atom within about 1.3 times the sum of the covalent radii, which at a saddle can be a mere contact. Energies count from the surface before the step, with any arriving gas far away. An imaginary wavenumber is from DFT's curvature along a direction that the optimiser's model gave, so its size is a lower limit. Stiff vibrations are the harmonic ones above 1300 cm⁻¹, of the atoms around the reacting bonds alone. Bader's charges are left out where their basins were doubtful, and on a slab with covalent bonds between like atoms, where their signs can mislead. Löwdin's are on another scale, and are too positive by the electrons that their orbitals miss, as their mean shows. The dipole is the whole cell's, and is positive where its positive end is on top.", "in_order": [{"state": "the surface before the step", "is": "a minimum", "energy_eV": 0.0, "lengths_Å": {"Si65–H69": 1.49, "H69–Al64": 3.34}, "stiff_vibrations_per_cm": [1748, 2159, 2169, 2171], "bonded_neighbours_Å": {"Al64": "Si65 2.49, 9 Al at 2.83 to 2.96", "Si65": "H68 1.49, H66 1.49, H69 1.49, Al64 2.49", "H69": "Si65 1.49"}, "loewdin_charges_e": {"Al64": -0.05, "Si65": 0.32, "H69": -0.07, "mean of all atoms": 0.05}, "work_function_eV": 4.57, "dipole_e_Å": -0.28}, {"state": "the path's start", "is": "a minimum", "energy_eV": 0.05, "lengths_Å": {"Si65–H69": 1.49, "H69–Al64": 3.97}, "other_bonds_since_the_reactants": "Al63–Si65 formed, and Al64–Si65 parted"}, {"state": "the saddle", "is": "a saddle", "energy_eV": 0.34, "lengths_Å": {"Si65–H69": 1.91, "H69–Al64": 1.73}, "imaginary_wavenumber_per_cm": 115, "stiff_vibrations_per_cm": [1367, 1937, 2125], "bonded_neighbours_Å": {"Al64": "H69 1.73, 9 Al at 2.80 to 3.02", "Si65": "H68 1.50, H66 1.52, H67 1.66, Al63 2.47, Al52 2.77, Al51 3.04", "H69": "Al64 1.73"}, "loewdin_charges_e": {"Al64": 0.14, "Si65": 0.39, "H69": -0.15, "mean of all atoms": 0.05}, "work_function_eV": 4.2, "dipole_e_Å": -0.05, "other_bonds_since_the_reactants": "Al51–Si65, Al52–Si65, Al63–Si65 and Si65–H67 formed, and Al64–Si65 parted"}, {"state": "the path's end", "is": "a minimum", "energy_eV": 0.05, "lengths_Å": {"Si65–H69": 3.03, "H69–Al64": 1.62}, "stiff_vibrations_per_cm": [1746, 2151, 2170, 2181], "bonded_neighbours_Å": {"Al64": "H69 1.62, 9 Al at 2.82 to 3.04", "Si65": "H68 1.49, H66 1.49, H67 1.49, Al63 2.50", "H69": "Al64 1.62"}, "loewdin_charges_e": {"Al64": 0.06, "Si65": 0.33, "H69": -0.13, "mean of all atoms": 0.05}, "work_function_eV": 4.54, "dipole_e_Å": -0.26, "other_bonds_since_the_reactants": "Al63–Si65 and Si65–H67 formed, and Al51–H67 and Al64–Si65 parted"}]}, "structures": {"about": "Positions in Å of the reacting groups and the atoms that hold them, with the vacuum along +z. The slab is periodic in its plane, so two bonded atoms may be printed a cell apart. The minima and saddles are r²SCAN+rVV10's.", "the path's start": "Al51 2.85 1.63 13.16; Al52 1.41 4.11 12.86; Al63 -0.03 1.63 13.07; Al64 -1.42 4.09 12.87; Si65 -0.07 1.69 15.57; H66 0.64 2.89 16.11; H67 2.85 1.63 14.78; H68 0.55 0.48 16.18; H69 -1.47 1.76 16.08", "the saddle": "Al51 2.80 1.64 13.07; Al52 1.47 4.16 12.79; Al63 -0.06 1.54 12.85; Al64 -1.45 4.09 13.13; Si65 0.63 2.64 14.96; H66 1.29 4.02 14.95; H67 2.13 1.93 14.86; H68 0.25 2.29 16.36; H69 -0.94 3.69 14.74", "the path's end": "Al51 2.84 1.62 12.86; Al52 1.43 4.07 12.85; Al63 0.01 1.60 13.08; Al64 -1.43 4.09 13.17; Si65 0.06 1.58 15.57; H66 0.85 2.72 16.11; H67 0.71 0.33 16.07; H68 -1.30 1.63 16.18; H69 -1.42 4.11 14.79"}, "notes_on_the_results": {"doubts": ["By the path's end, Si65–H67 formed too. The equation doesn't show that, and the energies include it."]}, "run_times": ["search for the lowest product with the learned potential PET-MAD and D3(BJ), 2 runs (69 atoms): 156 to 185 s each on 16 vCPUs (Intel Xeon).", "first guesses at the step's saddles with the learned potential PET-MAD and D3(BJ), 2 runs (69 atoms): 217 to 262 s each on 16 vCPUs (AMD EPYC, Intel Xeon).", "relaxations with a learned potential, and not DFT, 2 runs (69 atoms): 17 to 43 s each on one shared H100.", "checks of the proposed structures with the learned potential PET-MAD and D3(BJ), 3 runs (69 atoms): 16 to 45 s each on 8 vCPUs (AMD EPYC, Intel Xeon).", "r²SCAN+rVV10 relaxation in our DFT code, with the learned potential PET-MAD choosing the steps, 10 runs (64 to 69 atoms): 23 to 234 s each on 16 vCPUs (AMD EPYC, Intel Xeon).", "r²SCAN+rVV10 single point in our DFT code, with a search for lower electronic states, 13 runs (64 to 69 atoms): 84 to 262 s each on 16 vCPUs (AMD EPYC, AMD EPYC 9755, Intel Xeon).", "r²SCAN+rVV10 relaxation of a molecule in our DFT code, with the learned potential PET-MAD choosing the steps (5 atoms): 16 s on 8 vCPUs (AMD EPYC).", "r²SCAN+rVV10 single point of a molecule in our DFT code, with a search for lower electronic states (5 atoms): 19 s on 8 vCPUs (AMD EPYC).", "search for the step's paths with the learned potential PET-MAD and D3(BJ) (69 atoms): 2,216 s on 16 vCPUs (AMD EPYC).", "searches for saddles and their ends with a learned potential, and not DFT, 3 runs (69 atoms): 15 to 118 s each on one shared H100.", "turning groups about their bonds, with no energies: 2 s on 4 vCPUs (AMD EPYC).", "r²SCAN+rVV10 search for saddles and their ends in our DFT code, with the learned potential PET-MAD choosing the steps (69 atoms): 1,407 s on 16 vCPUs (Intel Xeon).", "rev-vdW-DF2 single point in our DFT code, with a search for lower electronic states, 2 runs (69 atoms): 72 to 108 s each on 16 vCPUs (AMD EPYC, Intel Xeon).", "RPBE single point in our DFT code, with a search for lower electronic states, 2 runs (69 atoms): 87 to 195 s each on 16 vCPUs (Intel Xeon).", "rev-vdW-DF2 single points on 2 structures in our DFT code, with a search for lower electronic states (69 atoms): 172 s on 16 vCPUs (AMD EPYC).", "RPBE single points on 2 structures in our DFT code, with a search for lower electronic states (69 atoms): 340 s on 16 vCPUs (Intel Xeon).", "r²SCAN+rVV10 force constants by finite differences in our DFT code, 3 runs (69 atoms): 283 to 398 s each on 16 vCPUs (AMD EPYC)."]}